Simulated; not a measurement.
{"formula": "LiEuP3O9", "space_group": "P-1", "property": "effective masses", "method": {"name": "r²SCAN without spin–orbit coupling or phonons, as the bare bands' conductivity masses, averaged over each edge's carriers at 300 K", "program": "The DFT code and BoltzTraP2 26.3.1", "known_error": "We have no test on magnets or on bands as narrow as its holes', whose masses depend strongly on the functional, and whose real carriers often hop as small polarons."}, "notes": ["A carrier's mass is the harmonic mean over directions.", "The distance to the next band is the least at one k-point, among the states within 0.1 eV of the edge.", "A density-of-states mass is that of one band with both spins which would hold as many carriers.", "Spin–orbit coupling on its heavy atoms can change the masses markedly.", "The moments are held in their order, which a real crystal may have lost at 300 K. Another order, even of nearly the same energy, can halve or double a heavy mass.", "Values are capped at 50 mₑ. A heavier mass is only rough, and the interpolation's noise can make it far too light.", "r²SCAN puts europium's filled 4f states too high, so the holes here may be theirs where a real crystal's aren't.", "Coordinates of k are in the reciprocal axes of the conventional cell.", "The remaining notes are on the crystal's structure and ground state.", "r²SCAN can make the volume of a compound of divalent Eu 5% too small.", "r²SCAN puts europium's filled 4f states too high, so the real gap may be much wider than r²SCAN's.", "r²SCAN can choose the wrong magnetic order, or give one to a crystal that really has none."], "caution": "Some of these results are doubtful; see the notes after them.", "structure": {"cell": {"a": 6.779, "b": 7.193, "c": 7.378, "alpha": 83.43, "beta": 80.38, "gamma": 81.52}, "sites": [["Li", "2i", 0.0337, 0.1747, 0.1738], ["Eu", "2i", 0.4846, 0.7713, 0.849], ["P", "2i", 0.0883, 0.6144, 0.2168], ["P", "2i", 0.2712, 0.8445, 0.4421], ["P", "2i", 0.3496, 0.2852, 0.7668], ["O", "2i", 0.1244, 0.7491, 0.0492], ["O", "2i", 0.1456, 0.3555, 0.6903], ["O", "2i", 0.1499, 0.4085, 0.2039], ["O", "2i", 0.1817, 0.6711, 0.3852], ["O", "2i", 0.2085, 0.8559, 0.644], ["O", "2i", 0.2435, 0.0141, 0.3089], ["O", "2i", 0.3342, 0.1145, 0.9023], ["O", "2i", 0.4327, 0.4399, 0.8357], ["O", "2i", 0.4882, 0.2311, 0.5753]], "relaxed_in": "r²SCAN", "starting_structure": "a guess, made by putting other elements into another crystal's structure, and relaxing or resizing it with learned potentials"}, "values": {"electron_mass_mₑ": 0.53, "electron_masses_by_direction_mₑ": {"at 19° from a": 0.5, "at 22° from [10−1]": 0.51, "at 14° from the normal to the ac plane": 0.6}, "electron_density_of_states_mass_mₑ": 0.33, "effective_density_of_conduction_states_at_300_K_per_cm3": 4.8e+18, "conduction_bottom_at": "Γ", "distance_to_the_next_conduction_band_of_its_spin_eV": 1.43, "distance_to_the_conduction_bottom_of_the_other_spin_eV": 0.14, "hole_mass_mₑ": "over 50", "hole_masses_by_direction_mₑ": {"at 3° from b": "over 50", "at 4° from c": "over 50", "normal to the bc plane": "over 50"}, "hole_density_of_states_mass_mₑ": 48, "effective_density_of_valence_states_at_300_K_per_cm3": 8.5e+21, "valence_top_at": "near k = (0.19, −0.14, 0.15)", "distance_to_the_next_valence_band_of_its_spin_eV": 0.0, "distance_to_the_valence_top_of_the_other_spin_eV": "over 3"}, "ground_state": {"method": "r²SCAN", "program": "dft", "energy_above_hull_meV_per_atom": 21, "magnetic_order": "ferromagnetic", "kind_of_order_is_decided_in_this_method": false}, "notes_on_the_results": {"notes": ["The valence band comes within 0.02 eV of its top at Γ too.", "Holes, whose edge lies at a point near k = (0.19, −0.14, 0.15): 390 mₑ at 3° from b, 1400 at 4° from c and 18000 normal to the bc plane, with a harmonic mean of 900. Their band comes within 0.02 eV of that edge at Γ, where the gap counts as direct. Their density-of-states mass, that of one band with both spins which would hold as many carriers as all their valleys do, is 48.4 mₑ. At the edge's own wavevector, the next band of its spin lies 0.01 eV lower. Among the states within 0.1 eV of the edge, that vertical distance falls to zero. The other spin's edge lies about 5.52 eV lower.", "The gap of these bands, 0.85 eV, is well under HSE06's, 3.10, so their edges may be other states than the real ones, or have other shapes.", "The remaining notes are on the crystal's structure and ground state.", "Going by its formulas, the lowest mixture of competing phases holds more trivalent Eu than the crystal does. r²SCAN binds that ion too weakly, and so puts the crystal too low against that mixture.", "The magnetic order is undecided, since the lowest states are too close to rank with confidence.", "The gap depends on the order: in r²SCAN and on the same k-points, another state, with opposed spins and no net moment, has a gap that is 0.07 eV wider."]}, "run_times": {"this_property": ["r²SCAN single point with band energies, 6 runs (28 atoms, 128 k-points, spin-polarised): from 74 s (bands at 1 k-point) to 2.4 min (bands at 320 k-points) on 16 vCPUs (Intel Xeon), summing to 9.9 min.", "BoltzTraP2, band interpolation and Boltzmann transport (28 atoms, 16 bands, 456 irreducible k-points): 12 s on 4 vCPUs (Intel Xeon).", "Together these used 2.7 vCPU-hours."]}}